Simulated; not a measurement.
{"formula": "V6Al2C", "space_group": "Immm", "property": "magnetic ground state among collinear orders", "method": {"name": "r²SCAN", "program": "dft", "known_error": "On metals of V to Ni other than oxides and halides in our tests, it told rightly whether a magnet has a net moment or is an antiferromagnet in 82 of 96, made strong magnets' net moments 14% too large on average, and gave moments to 13 of 22 that have no magnetic order. Its competing phases and elements may have used any of our builds. Put on one zero, their energies agreed within 0.13 meV per atom in nine of ten, but about one magnetic run in fifty ended in another state."}, "notes": ["The moments are spins alone, and a site's is that within a sphere whose radius is about 0.4 of its atom's shortest bond.", "A label such as V2 counts that element's sites, in the structure's order.", "Plain r²SCAN's moments in the antiferromagnetic metals that we tested were about right where the measured ones are large, but 1 to 2 μB too high where those are about 2 μB or less. Plain r²SCAN also gives moments, small or large, to many metals that have no magnetic order."], "caution": "Some of these results are doubtful; see the notes after them.", "values": {"magnetic_order": "antiferromagnetic", "kind_of_order_is_decided_in_this_method": false, "net_moment_μB_per_formula_unit": 0.0, "site_moments_μB": {"V2": [0.51, -0.51]}, "list_of_orders": [{"order": "the ground state's order (spins opposed in all of the V2–V2 pairs at 2.72 Å, none at 2.89 Å and all at 2.92 Å)", "energy_meV_per_magnetic_atom": -2.9}, {"order": "spins opposed in all of the V2–V2 pairs at 2.72 Å, all at 2.89 Å and all at 2.92 Å (0.4 μB on V)", "energy_meV_per_magnetic_atom": -2.4}, {"order": "no moments", "energy_meV_per_magnetic_atom": 0}]}, "structure": {"cell": {"a": 5.649, "b": 5.964, "c": 6.934}, "sites": [["V", "4i", 0, 0, 0.284], ["V", "8n", 0.2589, 0.2432, 0], ["Al", "4j", 0.5, 0, 0.2668], ["C", "2a", 0, 0, 0]], "relaxed_in": "r²SCAN", "starting_structure": "a calculated one from the Alexandria database"}, "ground_state": {"method": "r²SCAN", "program": "dft", "energy_above_hull_meV_per_atom": 90}, "notes_on_the_results": {"notes": ["By their coarse meshes of k-points, the list's energies can be several meV off.", "The magnetic order is undecided, since the lowest states are too close to rank with confidence. The values are for one of them. Spins are opposed in all of the V2–V2 pairs at 2.72 Å and in none at 2.90 Å. The spins form alternating (101) layers, 2.1 to 2.3 Å apart. DFT often gives a metal weak moments that the real one lacks, so this one's may not be real.", "This is the lowest state found from eight collinear starts. The list's distances and energies, per magnetic atom, are from rougher runs with fewer k-points, on the structure relaxed from parallel spins. With the two compared states relaxed and with the full k-points, this state lies 3.9 meV per magnetic atom below the state without moments. The atoms that count as magnetic here are 2/3 of the V."]}}